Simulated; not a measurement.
{"formula": "NaPb2YBr8", "space_group": "P2/m", "property": "effective masses", "method": {"name": "r²SCAN+rVV10 without spin–orbit coupling or phonons, as the bare bands' conductivity masses, averaged over each edge's carriers at 300 K", "program": "The DFT code and BoltzTraP2 26.3.1", "known_error": "Without spin–orbit coupling, masses in compounds of Tl, Pb, Bi, Po or At can be far off, and in our tests on two lead chalcogenides were about four times the measured ones or more."}, "notes": ["A carrier's mass is the harmonic mean over directions.", "The distance to the next band is the least at one k-point, among the states within 0.1 eV of the edge.", "Spin–orbit coupling on its heavy atoms can change the masses markedly.", "Coordinates of k are in the reciprocal axes of the conventional cell.", "The remaining notes are on the crystal's structure and ground state.", "The gap of a halide in r²SCAN+rVV10 is typically 25 to 35% too narrow, by our tests.", "With spin–orbit coupling a gap in r²SCAN+rVV10 is usually too narrow, so it needn't be nearer the real one than the gap without."], "caution": "Some of these results are doubtful; see the notes after them.", "structure": {"cell": {"a": 6.629, "b": 8.679, "c": 7.053, "beta": 90.45}, "sites": [["Na", "1a", 0, 0, 0], ["Pb", "2l", 0.5, 0.2445, 0.5], ["Y", "1b", 0, 0.5, 0], ["Br", "2m", 0.2472, 0, 0.6556], ["Br", "2n", 0.225, 0.5, 0.6657], ["Br", "4o", 0.2429, 0.2625, 0.1425]], "relaxed_in": "r²SCAN+rVV10", "starting_structure": "a calculated one from the Alexandria database"}, "values": {"electron_mass_mₑ": 0.72, "electron_masses_by_direction_mₑ": {"along [101]": 0.27, "at 3° from [10−1]": 3.0, "along b": 5.9}, "electron_density_of_states_mass_mₑ": 1.9, "effective_density_of_conduction_states_at_300_K_per_cm3": 6.5e+19, "conduction_bottom_at": "zone-boundary point k = (0.5, 0.5, 0)", "distance_to_the_next_conduction_band_eV": 0.05, "hole_mass_mₑ": 1.3, "hole_masses_by_direction_mₑ": {"at 17° from the normal to the ab plane": 0.61, "at 17° from a": 1.7, "along b": 11}, "hole_density_of_states_mass_mₑ": 2.4, "effective_density_of_valence_states_at_300_K_per_cm3": 9.1e+19, "valence_top_at": "zone-boundary point k = (0.5, 0, 0)", "distance_to_the_next_valence_band_eV": 0.04}, "ground_state": {"method": "r²SCAN+rVV10", "program": "dft", "energy_above_hull_meV_per_atom": 35, "magnetic_order": "none"}, "notes_on_the_results": {"notes": ["HSE06 puts the conduction bottom at zone-boundary point k = (0.5, 0, 0), so the electrons' masses may differ from these."]}, "run_times": {"this_property": ["r²SCAN+rVV10 single point with band energies, 6 runs (12 atoms, 24 k-points): from 8 s (bands at 48 k-points) to 35 s (bands at 320 k-points) on 16 vCPUs (Intel Xeon), summing to 1.8 min.", "r²SCAN+rVV10 single point with band energies (12 atoms, 24 k-points, bands at 1 k-point): 12 s on 4 vCPUs (Intel Xeon).", "BoltzTraP2, band interpolation and Boltzmann transport (12 atoms, 5 bands, 666 irreducible k-points): 30 s on 4 vCPUs (AMD EPYC).", "Together these used 31 vCPU-minutes."]}}